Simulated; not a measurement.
{"material": "amorphous Al₂SiO₅", "defect": "Ge in place of Al", "method": "These results are calculated by density functional theory, in the hybrid HSE06 unless a key names another functional. The film is modelled by 6 periodic cells, with no surface, which were chosen from 8 for a low energy, a wide gap and few dangling bonds. First the learned potential PET-MAD-S 1.6 quenched them from the melt at about 70 K/ps, with springs to keep hot anions from pairing. r²SCAN then aged each by keeping whichever of over 100 local disturbances lowered it, and r²SCAN+rVV10 relaxed it to zero stress. Plain r²SCAN then relaxed its atoms once more. Each site is a random Al atom of a cell. The film only relaxes about the defect, and isn't melted or annealed with it, so an impurity that was there during growth may be bonded otherwise. Our plane-wave PAW DFT code relaxed each charge at fixed volume and spin, first in r²SCAN (500 eV) from distorted starts and from the neighbouring charges' structures, and then in HSE06 (450 eV) from the best of those, at the k-point (¼, ¼, ¼), with Γ too for the band edges. Spin–orbit coupling and zero-point motion are left out. Charged cells have Kumagai and Oba's correction, and vertical levels that of Gake et al., both in our own code, with the film's dielectric constants from perturbation theory in r²SCAN, at Γ in one to three of its cells.", "known_error": "In our tests, mostly on vacancies, H and main-group guests in oxides and nitrides, a site's thermodynamic level in HSE06 moved by 0.05 eV in VASP at the same structures (root mean square), by 0.2 in a cell four times as large, and by 0.2 with 60% more starts, which moved a mean of six sites by 0.1. Most hardly moved, and a few by 1 eV or more. Those starts moved HSE06's vertical levels by 0.4 eV, and formation energies in both HSE06 and r²SCAN by 0.2, apart from two sites in Si₃N₄. Where we compared them, HSE06's gaps of such cells lay from about 1.5 eV under measured ones (SiO₂ and AlN) to about 1 over (Nb₂O₅), so whether a level near an edge is in a real film's gap isn't settled.", "check_against_measurements": "In HSE06, eleven vertical levels in amorphous oxides were 0.9 eV from measured absorption, photoemission and detrapping energies (root mean square), which misses our bar of 0.6, though an absorption also has the attraction that these leave out. The error in a change was 1.2 eV, against 2.1 for predicting none. HSE06's thermodynamic levels in two silicate glasses failed against redox potentials in melts: under 80% of pairs were in order, and changes were worse than predicting none. A melt compensates each charge and these cells don't, and the errors follow the defect's charge, by about 1 eV for each unit.", "warnings": ["Some of these results are doubtful; see the notes after them."], "definitions": "A level is the Fermi level at which two relaxed charges are equal in energy, whatever barrier lies between them. A vertical level keeps the atoms of its first charge, and has no attraction between electron and hole. Each method's edges are its own highest filled and lowest empty levels of the same cell with nothing added. They can be tail states, and they and the film's own traps can lie on the miscoordinated atoms that a fast quench leaves. U is the level at which a charge gains an electron less that at which it loses one. It is given only at sites where every carrier is on or beside the defect, and the spin on the Ge changes in both steps with no bond between anions made or broken, so its mean needn't be the difference of the mean levels. A carrier counts as spread if under about half of it lies in a sphere of 15 atoms' volume. So small a cell can't hold a shallow, hydrogen-like state. A state with no unpaired electron is spin-restricted. Each method has its own state of each charge, which is the lowest that it found, except that one with a spread carrier has to be 0.7 eV lower to count, and one with a carrier trapped elsewhere 0.5 eV. Charges that weren't tried can be lower, as the film itself can trap further carriers. A bond is any contact within 0.45 Å of the covalent radii's sum that no third atom bridges at over 80°. Formation energies have the Fermi level at the method's own valence edge, and exchange atoms with Ge and fcc Al. They leave out what the glass itself gained, where undoing the defect shows a gain. If the Ge held all the change, its formal valence would be the charge plus 3. An atom's spin or share is that in its Voronoi cell.", "charges_tried": ["+1", "0", "−1"], "site": "2 of 6", "place_angstrom": [3.5, 9.99, 9.4], "bonds_of_the_Al_that_was_there_in_r2scan": "O at 1.72, O at 1.75, O at 1.78, O at 1.87 Å", "the_host_cells_atoms_by_number_of_bonds_in_r2scan": {"Al": {"4": 16, "5": 11, "6": 1}, "O": {"2": 30, "3": 38, "4": 2}, "Si": {"4": 13, "5": 1}}, "structure_before_relaxing_made_from_the_r2scan_host": {"lattice_angstrom": [[11.079, -0.088, 0.298], [-0.092, 10.997, 0.283], [0.301, 0.283, 11.0]], "positions_angstrom": {"Al1": [8.32, 9.48, 2.45], "Al2": [10.05, 2.22, 4.57], "Al3": [3.9, 4.94, 5.6], "Al4": [10.62, 6.99, 7.63], "Al5": [1.14, 9.15, 8.44], "Al6": [11.02, 3.93, 8.86], "Al7": [6.73, 7.76, 1.26], "Al8": [7.45, 3.25, 11.13], "Al9": [9.58, 10.1, 8.43], "Al10": [2.56, 9.08, 6.22], "Al11": [9.04, 7.84, 9.87], "Al12": [9.25, 2.22, 7.67], "Al13": [9.83, 6.77, 1.88], "Al14": [8.51, 3.86, 2.86], "Al15": [9.54, 1.32, 1.43], "Al16": [9.08, 5.54, 4.96], "Al17": [2.67, 10.23, 3.21], "Al18": [0.98, 4.23, 3.86], "Al19": [1.66, 1.98, 1.41], "Al20": [7.14, 1.62, 5.82], "Al21": [6.53, 9.28, 9.59], "Al22": [8.64, 0.31, 10.36], "Al23": [6.57, 4.61, 5.22], "Al24": [4.54, 7.04, 9.1], "Al25": [0.09, 7.11, 4.33], "Al26": [6.05, 2.32, 2.96], "Al27": [8.04, 5.15, 8.1], "O28": [1.95, 9.27, 10.18], "O29": [0.46, 5.68, 8.0], "O30": [9.19, 2.15, 3.0], "O31": [6.58, 2.79, 4.61], "O32": [3.12, 4.11, 4.31], "O33": [7.68, 5.02, 3.88], "O34": [10.85, 0.31, 4.79], "O35": [7.87, 5.13, 6.3], "O36": [8.77, 2.04, 11.02], "O37": [8.8, 9.84, 4.04], "O38": [9.01, 0.75, 8.56], "O39": [4.33, 9.93, 3.52], "O40": [2.69, 5.3, 6.7], "O41": [7.09, 3.27, 1.89], "O42": [9.29, 3.86, 8.23], "O43": [2.78, 7.23, 0.8], "O44": [4.39, 2.6, 2.6], "O45": [6.68, 2.18, 7.42], "O46": [2.12, 1.47, 8.75], "O47": [9.19, 9.67, 6.52], "O48": [2.08, 0.93, 2.95], "O49": [10.76, 4.17, 10.54], "O50": [5.41, 6.93, 7.6], "O51": [6.47, 0.67, 2.85], "O52": [2.1, 10.29, 4.94], "O53": [2.97, 2.56, 10.99], "O54": [4.42, 0.45, 9.49], "O55": [5.19, 3.97, 6.36], "O56": [4.92, 6.14, 10.51], "O57": [1.19, 8.13, 6.9], "O58": [0.13, 1.49, 0.96], "O59": [1.9, 1.23, 6.1], "O60": [2.02, 9.55, 1.78], "O61": [4.74, 0.02, 0.97], "O62": [0.26, 10.78, 8.01], "O63": [2.81, 6.72, 8.91], "O64": [0.75, 2.51, 4.41], "O65": [9.88, 6.75, 10.98], "O66": [11.14, 8.75, 4.73], "O67": [10.19, 6.49, 6.04], "O68": [4.82, 8.81, 9.49], "O69": [8.16, 4.76, 10.61], "O70": [8.91, 10.67, 1.36], "O71": [9.78, 6.63, 3.64], "O72": [10.52, 8.4, 8.78], "O73": [4.28, 3.05, 8.61], "O74": [5.27, 7.12, 1.75], "O75": [6.09, 2.35, 10.58], "O76": [10.08, 4.07, 4.4], "O77": [3.99, 8.23, 5.79], "O78": [9.46, 4.86, 1.74], "O79": [6.57, 9.38, 2.09], "O80": [3.86, 5.07, 1.9], "O81": [1.8, 3.55, 2.3], "O82": [0.22, 7.73, 1.23], "O83": [6.73, 8.28, 5.76], "O84": [7.4, 9.39, 8.09], "O85": [1.94, 4.03, 8.9], "O86": [8.38, 7.82, 1.85], "O87": [5.28, 6.05, 5.12], "O88": [7.28, 7.98, 10.51], "O89": [6.83, 10.92, 5.97], "O90": [6.76, 10.86, 10.44], "O91": [8.91, 6.65, 8.48], "O92": [9.09, 9.67, 10.1], "O93": [6.51, 4.49, 8.61], "O94": [1.26, 5.91, 4.01], "O95": [2.74, 9.84, 7.84], "O96": [8.93, 1.95, 5.95], "O97": [11.11, 2.34, 7.89], "Si98": [5.34, 7.43, 6.08], "Si99": [1.15, 1.21, 7.51], "Si100": [1.43, 0.9, 4.54], "Si101": [9.64, 5.13, 11.1], "Si102": [5.55, 0.85, 10.54], "Si103": [7.43, 9.55, 6.48], "Si104": [10.03, 9.82, 5.03], "Si105": [1.62, 8.35, 0.8], "Si106": [2.1, 5.53, 8.14], "Si107": [5.66, 3.39, 7.85], "Si108": [2.92, 2.74, 9.41], "Si109": [3.39, 3.83, 2.73], "Si110": [5.46, 10.49, 2.56], "Si111": [4.12, 6.33, 0.95], "Ge112": [3.5, 9.99, 9.4]}}, "gap_in_hse06_ev": 5.74, "gap_in_r2scan_ev": 4.62, "levels": [{"charges": "+1/0", "above_valence_edge_in_hse06_ev": 3.21, "below_conduction_edge_in_hse06_ev": 2.54, "above_valence_edge_in_r2scan_ev": 2.26}, {"charges": "0/−1", "above_valence_edge_in_hse06_ev": 3.05, "below_conduction_edge_in_hse06_ev": 2.69, "above_valence_edge_in_r2scan_ev": 2.24}, {"charges": "+1/−1", "above_valence_edge_in_hse06_ev": 3.13, "below_conduction_edge_in_hse06_ev": 2.62, "above_valence_edge_in_r2scan_ev": 2.25}], "vertical_levels": [{"from_charge": "+1", "to_charge": "0", "above_valence_edge_in_hse06_ev": 5.59, "below_conduction_edge_in_hse06_ev": 0.15}, {"from_charge": "0", "to_charge": "+1", "above_valence_edge_in_hse06_ev": 0.69, "below_conduction_edge_in_hse06_ev": 5.05}, {"from_charge": "0", "to_charge": "−1", "above_valence_edge_in_hse06_ev": 4.87, "below_conduction_edge_in_hse06_ev": 0.87}, {"from_charge": "−1", "to_charge": "0", "above_valence_edge_in_hse06_ev": 1.43, "below_conduction_edge_in_hse06_ev": 4.31}], "u_by_charge_in_hse06_ev": {"0": -0.16}, "states_in_hse06": [{"charge": "+1", "unpaired_electrons": 0, "lowest_of_the_charges_tried_at_fermi_levels": "below 3.13 eV", "formation_energy_in_r2scan_ev": 3.0, "correction_included_in_hse06_ev": 0.35, "bonds_of_the_added_Ge": "O at 1.72, O at 1.74, O at 1.76, O at 1.82 Å", "unpaired_electrons_tried_in_either_method": [0], "starts": {"HSE06": 1, "r²SCAN": 8}, "largest_force_ev_per_angstrom": 0.033, "relaxed_positions_of_atoms_that_moved_over_0.15_angstrom": {"O43": [2.99, 7.41, 0.81], "O74": [5.42, 6.94, 1.82], "O80": [3.7, 5.11, 1.87], "O82": [0.32, 7.61, 1.19]}}, {"charge": "0", "unpaired_electrons": 1, "carriers": "on or beside the defect", "formation_energy_in_r2scan_ev": 5.26, "bonds_of_the_added_Ge": "O at 1.80, O at 1.81, O at 1.85 Å", "atoms_with_most_spin": [{"atom": "Ge112", "spin": 0.5}, {"atom": "O28", "spin": 0.18, "from_the_added_atom_angstrom": 2.3, "bonds": "Si at 1.68, Al at 1.80 Å"}, {"atom": "O54", "spin": 0.13, "from_the_added_atom_angstrom": 1.8, "bonds": "Si at 1.62, Ge at 1.80 Å"}], "other_minima": [{"uncorrected_energy_over_this_in_hse06_ev": 0.16, "unpaired_electrons": 1}], "unpaired_electrons_tried_in_either_method": [1], "starts": {"HSE06": 2, "r²SCAN": 13}, "largest_force_ev_per_angstrom": 0.017, "relaxed_positions_of_atoms_that_moved_over_0.15_angstrom": {"O28": [1.56, 9.06, 10.22], "O39": [4.23, 9.86, 3.32], "O43": [2.86, 7.4, 0.78], "O51": [6.33, 0.65, 2.77], "O54": [4.69, 0.55, 9.17], "O60": [1.81, 9.56, 1.78], "O61": [4.71, -0.01, 0.77], "O80": [3.69, 5.14, 1.84], "O82": [0.27, 7.51, 1.43], "Si102": [5.66, 0.89, 10.43], "Si110": [5.36, 10.48, 2.42], "Ge112": [3.53, 10.1, 9.56]}}, {"charge": "−1", "unpaired_electrons": 0, "carriers": "on or beside the defect", "lowest_of_the_charges_tried_at_fermi_levels": "above 3.13 eV", "formation_energy_in_r2scan_ev": 7.5, "correction_included_in_hse06_ev": 0.2, "bonds_of_the_added_Ge": "O at 1.87, O at 1.96, O at 1.99 Å", "unpaired_electrons_tried_in_either_method": [0, 2], "starts": {"HSE06": 1, "r²SCAN": 18}, "largest_force_ev_per_angstrom": 0.012, "relaxed_positions_of_atoms_that_moved_over_0.15_angstrom": {"Al17": [2.51, 10.13, 3.16], "Al25": [0.03, 7.07, 4.19], "O28": [1.19, 8.82, 10.29], "O39": [4.19, 9.85, 3.24], "O51": [6.31, 0.63, 2.8], "O54": [4.81, 0.56, 9.09], "O60": [1.73, 9.51, 1.77], "O61": [4.75, 0.07, 0.73], "O71": [9.6, 6.59, 3.7], "O72": [10.39, 8.42, 8.61], "O75": [6.22, 2.4, 10.5], "O82": [0.24, 7.44, 1.64], "O95": [2.69, 9.8, 7.99], "Si102": [5.71, 0.91, 10.36], "Si105": [1.38, 8.23, 0.82], "Si110": [5.34, 10.5, 2.38], "Ge112": [3.49, 10.19, 9.74]}}], "notes_on_the_results": {"warnings": ["HSE06 often shares a hole between two O in silica, as at five of our six sites of Al there, where spin resonance finds it on one."]}}